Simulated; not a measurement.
{"formula": "Ag2Au2In", "space_group": "C2/c", "property": "plasma frequency and Fermi velocity", "method": {"name": "r²SCAN", "program": "The DFT code and BoltzTraP2 26.3.1", "known_error": "In our tests on 28 metals, its plasma frequencies missed the measured ones by 13% in the median and were mostly too high, most of all in the magnets Fe and FeSn, at 1.7 and 2.6 times the measured."}, "notes": ["BoltzTraP2 interpolated the bands from 6794 irreducible k-points. The sums over the Fermi surface are at 300 K, without spin–orbit coupling. The plasma frequency is Drude's, unscreened. All electrons are taken to have one mean free path λ, which isn't calculated. Correlations that make electrons heavier are left out."], "values": {"plasma_frequency_eV": 6.99, "rms_fermi_velocity_1e5_m_per_s": 10.8, "resistivity_times_mean_free_path_1e-16_ohm_m2": 11.7, "lowest_plasma_frequency_eV": 6.47, "highest_plasma_frequency_eV": 7.58, "resistivity_times_mean_free_path_along_best_axis_1e-16_ohm_m2": 10.5, "resistivity_times_mean_free_path_along_worst_axis_1e-16_ohm_m2": 12.9}, "structure": {"cell": {"a": 9.944, "b": 5.216, "c": 7.65, "beta": 113.69}, "sites": [["Ag", "8f", 0.1023, 0.151, 0.4492], ["Au", "8f", 0.1979, 0.334, 0.152], ["In", "4e", 0, 0.6492, 0.25]], "relaxed_in": "r²SCAN", "starting_structure": "a calculated one from the Alexandria database"}, "ground_state": {"method": "r²SCAN", "program": "dft", "energy_above_hull_meV_per_atom": 20, "magnetic_order": "none"}, "notes_on_the_results": {"notes": ["The plasma frequency is 7.58 eV at 5° from a, 6.86 along b and 6.47 at 5° from the normal to the ab plane, with a root mean square of 6.99. On their own k-mesh, these sums have 0.29 states per eV and atom at the Fermi level.", "The resistivity times λ is 10.5 × 10⁻¹⁶ Ω m² at 2° from a, 11.8 along b and 12.9 at 2° from the normal to the ab plane, with a harmonic mean of 11.7."]}, "run_times": {"this_property": ["r²SCAN single point with band energies, 18 runs (10 atoms, 240 k-points): from 9 s (bands at 116 k-points) to 38 s (bands at 852 k-points) on 16 vCPUs (AMD EPYC), summing to 8.0 min.", "BoltzTraP2, band interpolation and Boltzmann transport, 4 runs (10 atoms, 6 bands): from 9 s (116 irreducible k-points) to 33 s (2,452 irreducible k-points) on 4 vCPUs (AMD EPYC), summing to 67 s.", "BoltzTraP2, band interpolation and Boltzmann transport (10 atoms, 6 bands, 6,794 irreducible k-points): 3.3 min on 32 vCPUs (AMD EPYC).", "Together these used 4.0 vCPU-hours."]}}